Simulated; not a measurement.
{"formula": "C16H28CuN2O10S4", "space_group": "P-1", "property": "electric field gradients and quadrupole couplings", "method": {"name": "r²SCAN+rVV10", "program": "dft", "known_error": "In our tests on 74 crystals, none a known magnet or with a U, 83 quadrupole couplings lay typically 10% from the measured ones, but small ones can be far off, and in four salts with nearly degenerate d orbitals Fe's Mössbauer splittings were mostly 1.6 to 3 times too large."}, "notes": ["The gradients are for atoms at rest. Vzz is the tensor's principal value of largest size. A coupling is the size of eQVzz/h, for the isotope's tabulated quadrupole moment Q (Stone, IAEA, INDC(NDS)-0833, 2021). A site's number counts its element's sites in the structure's order.", "The gradients are those of the magnetic state, whose order, uneven filling of the orbitals or slight distortion can give a site a gradient or an asymmetry that the structure's symmetry forbids. Where it makes a site's atoms differ, the largest is given. An NQR line leaves out the hyperfine field of that order, which would split it.", "Our tests had no ²H, and no ¹⁴N in a molecule. Where water or a CH₃, NH₃ or NH₄ group turns, a measured coupling is an average, and can be far smaller.", "The remaining notes are on the crystal's structure and ground state.", "Without a U, the gap in r²SCAN+rVV10 of a compound with moments on an open d shell can be several times too narrow.", "r²SCAN+rVV10 can choose the wrong magnetic order, or give one to a crystal that really has none."], "caution": "Some of these results are doubtful; see the notes after them.", "structure": {"cell": {"a": 5.978, "b": 8.368, "c": 12.466, "alpha": 104.36, "beta": 95.11, "gamma": 107.19}, "sites": [["N", "2i", 0.2644, 0.3694, 0.817], ["H", "2i", -0.0088, 0.4361, 0.7433], ["H", "2i", -0.0077, 0.0589, 0.6737], ["H", "2i", 0.0015, 0.6614, 0.6465], ["H", "2i", 0.0985, 0.7177, 0.1801], ["H", "2i", 0.1045, 0.3456, 0.5539], ["H", "2i", 0.1044, 0.1312, 0.4962], ["H", "2i", 0.2188, 0.8684, 0.3876], ["H", "2i", 0.2036, 0.8261, 0.7302], ["H", "2i", 0.3, 0.4685, 0.8922], ["H", "2i", 0.2941, 0.2651, 0.8392], ["H", "2i", 0.3399, 0.7448, 0.5825], ["H", "2i", 0.384, 0.5376, 0.207], ["H", "2i", 0.417, 0.547, 0.7301], ["H", "2i", 0.4189, 0.1696, 0.651], ["Cu", "1a", 0, 0, 0], ["C", "2i", 0.0334, 0.8272, 0.3472], ["C", "2i", 0.0136, 0.3193, 0.7601], ["C", "2i", 0.134, 0.233, 0.5748], ["C", "2i", 0.3095, 0.7589, 0.0248], ["C", "2i", 0.3923, 0.2864, 0.6344], ["C", "2i", 0.434, 0.657, 0.4407], ["C", "2i", 0.4399, 0.9323, 0.1186], ["C", "2i", 0.4389, 0.4289, 0.7447], ["O", "2i", 0.1721, 0.7187, 0.6697], ["O", "2i", 0.2829, 0.5124, 0.4165], ["O", "2i", 0.3677, 0.0563, 0.8284], ["O", "2i", 0.4045, 0.6453, 0.0142], ["O", "2i", 0.4621, 0.7818, 0.5338], ["S", "2i", 0.0422, 0.7319, 0.9471], ["S", "2i", 0.3105, 0.0913, 0.1455]], "relaxed_in": "r²SCAN+rVV10", "starting_structure": "a measured one from the Crystallography Open Database"}, "values": {"sites": {"N": {"Vzz_1e21_V_per_m2": -2.45, "asymmetry": 0.95, "isotope": "14N", "quadrupole_coupling_size_MHz": 1.21, "highest_NQR_line_MHz": 1.2}, "H1": {"Vzz_1e21_V_per_m2": 2.64, "asymmetry": 0.07, "isotope": "2H", "quadrupole_coupling_size_MHz": 0.182, "highest_NQR_line_MHz": 0.14}, "H2": {"Vzz_1e21_V_per_m2": 2.67, "asymmetry": 0.03, "isotope": "2H", "quadrupole_coupling_size_MHz": 0.185, "highest_NQR_line_MHz": 0.14}, "H3": {"Vzz_1e21_V_per_m2": 3.83, "asymmetry": 0.11, "isotope": "2H", "quadrupole_coupling_size_MHz": 0.264, "highest_NQR_line_MHz": 0.205}, "H4": {"Vzz_1e21_V_per_m2": 2.81, "asymmetry": 0.07, "isotope": "2H", "quadrupole_coupling_size_MHz": 0.194, "highest_NQR_line_MHz": 0.149}, "H5": {"Vzz_1e21_V_per_m2": 2.65, "asymmetry": 0.02, "isotope": "2H", "quadrupole_coupling_size_MHz": 0.183, "highest_NQR_line_MHz": 0.138}, "H6": {"Vzz_1e21_V_per_m2": 2.82, "asymmetry": 0.02, "isotope": "2H", "quadrupole_coupling_size_MHz": 0.195, "highest_NQR_line_MHz": 0.147}, "H7": {"Vzz_1e21_V_per_m2": 2.76, "asymmetry": 0.03, "isotope": "2H", "quadrupole_coupling_size_MHz": 0.191, "highest_NQR_line_MHz": 0.145}, "H8": {"Vzz_1e21_V_per_m2": 3.7, "asymmetry": 0.12, "isotope": "2H", "quadrupole_coupling_size_MHz": 0.256, "highest_NQR_line_MHz": 0.2}, "H9": {"Vzz_1e21_V_per_m2": 2.33, "asymmetry": 0.04, "isotope": "2H", "quadrupole_coupling_size_MHz": 0.161, "highest_NQR_line_MHz": 0.122}, "H10": {"Vzz_1e21_V_per_m2": 2.6, "asymmetry": 0.06, "isotope": "2H", "quadrupole_coupling_size_MHz": 0.18, "highest_NQR_line_MHz": 0.137}, "H11": {"Vzz_1e21_V_per_m2": 2.15, "asymmetry": 0.16, "isotope": "2H", "quadrupole_coupling_size_MHz": 0.149, "highest_NQR_line_MHz": 0.117}, "H12": {"Vzz_1e21_V_per_m2": 2.7, "asymmetry": 0.06, "isotope": "2H", "quadrupole_coupling_size_MHz": 0.186, "highest_NQR_line_MHz": 0.142}, "H13": {"Vzz_1e21_V_per_m2": 2.59, "asymmetry": 0.06, "isotope": "2H", "quadrupole_coupling_size_MHz": 0.179, "highest_NQR_line_MHz": 0.137}, "H14": {"Vzz_1e21_V_per_m2": 2.59, "asymmetry": 0.01, "isotope": "2H", "quadrupole_coupling_size_MHz": 0.179, "highest_NQR_line_MHz": 0.135}, "Cu": {"Vzz_1e21_V_per_m2": 0.63, "asymmetry": 0.9, "Vzz_axis": "at 52° to its shortest bond (to S)", "isotope": "63Cu", "quadrupole_coupling_size_MHz": 3.36, "highest_NQR_line_MHz": 1.89}, "C1": {"Vzz_1e21_V_per_m2": -0.66, "asymmetry": 0.88}, "C2": {"Vzz_1e21_V_per_m2": 3.68, "asymmetry": 0.15}, "C3": {"Vzz_1e21_V_per_m2": 1.09, "asymmetry": 0.88}, "C4": {"Vzz_1e21_V_per_m2": 3.71, "asymmetry": 0.17}, "C5": {"Vzz_1e21_V_per_m2": 0.54, "asymmetry": 0.48}, "C6": {"Vzz_1e21_V_per_m2": 3.89, "asymmetry": 0.75}, "C7": {"Vzz_1e21_V_per_m2": 3.68, "asymmetry": 0.12}, "C8": {"Vzz_1e21_V_per_m2": 3.7, "asymmetry": 0.32}, "O1": {"Vzz_1e21_V_per_m2": -14.1, "asymmetry": 0.77, "isotope": "17O", "quadrupole_coupling_size_MHz": 8.73, "highest_NQR_line_MHz": 2.4}, "O2": {"Vzz_1e21_V_per_m2": -14.9, "asymmetry": 0.16, "isotope": "17O", "quadrupole_coupling_size_MHz": 9.22, "highest_NQR_line_MHz": 2.75}, "O3": {"Vzz_1e21_V_per_m2": -13.7, "asymmetry": 0.19, "isotope": "17O", "quadrupole_coupling_size_MHz": 8.5, "highest_NQR_line_MHz": 2.53}, "O4": {"Vzz_1e21_V_per_m2": -13.8, "asymmetry": 0.1, "isotope": "17O", "quadrupole_coupling_size_MHz": 8.56, "highest_NQR_line_MHz": 2.56}, "O5": {"Vzz_1e21_V_per_m2": 12.4, "asymmetry": 0.12, "isotope": "17O", "quadrupole_coupling_size_MHz": 7.66, "highest_NQR_line_MHz": 2.29}, "S1": {"Vzz_1e21_V_per_m2": 14.2, "asymmetry": 0.24, "isotope": "33S", "quadrupole_coupling_size_MHz": 23.8, "highest_NQR_line_MHz": 12.0}, "S2": {"Vzz_1e21_V_per_m2": 13.6, "asymmetry": 0.47, "isotope": "33S", "quadrupole_coupling_size_MHz": 22.9, "highest_NQR_line_MHz": 11.9}}}, "ground_state": {"method": "r²SCAN+rVV10", "program": "dft", "energy_above_hull_meV_per_atom": 136, "magnetic_order": "ferromagnetic", "kind_of_order_is_decided_in_this_method": false}, "notes_on_the_results": {"notes": ["By Löwdin's projections, Cu's d orbitals hold 9.55 electrons, and dxy + dx²−y² − (dxz + dyz)/2 − dz² is +0.17, with z along the axis of Vzz. These counts move charge from anions to cations, so they compare only between sites with like neighbours, and to about 0.03 electron. A positive imbalance makes Vzz more positive, but uneven p orbitals, which aren't counted, often outweigh it.", "Where the asymmetry is near 1, Vzz's sign and axis say little.", "The remaining notes are on the crystal's structure and ground state.", "Its volume ends 6% smaller than in the measured structure from which it began. The calculation leaves out thermal and zero-point expansion.", "The magnetic order is undecided, since the lowest states are too close to rank with confidence."]}, "run_times": {"this_property": ["r²SCAN+rVV10 single point with electric field gradients (61 atoms, 96 k-points, spin-polarised): 2.5 min on 16 vCPUs (Intel Xeon).", "r²SCAN+rVV10 single point (61 atoms, 96 k-points, spin-polarised): 2.5 min on 16 vCPUs (Intel Xeon).", "Together these used 80 vCPU-minutes."]}}